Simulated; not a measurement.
{"formula": "AgCu2PS4", "space_group": "Pmn2_1", "property": "point defect", "of": {"defect": "interstitial S"}, "method": {"name": "DD-RSH-CAM supercell at one k-point, with the atoms held where r²SCAN left them after a search in PBEsol, and corrected for its size", "program": "VASP 6.6.1, with our DFT code for the band gap and the permittivities, and pydefect 0.10.1 for the correction", "known_error": "This sort of defect wasn't checked systematically, but donors' levels deeper than 0.1 eV were 0.4 eV from measured ones on average, and anion vacancies' 0.2 eV."}, "notes": ["Charges from +2 to −2 were calculated, in a supercell of 64 atoms whose images lie 11.6 Å apart. There, at one mean-value k-point, away from Γ, VASP relaxed 18 defect structures with PBEsol, and then, with r²SCAN, the best at each charge that the defect held. A relaxation stops, often at its first step in the second functional, once it is predicted to gain under 4 meV more in the first or 8 meV in the second, and that gain is counted. One that runs out of steps may have up to 50 meV left. The size correction (after Kumagai and Oba) uses a static permittivity of 9.3 to 9.8 by axis.", "Each charge's spin was chosen in PBEsol, at a k-point that splits degenerate levels, so a higher one may be the true one. Only its likeliest places were calculated, so a lower one may have been missed. Only the nearest neighbours are listed, so longer bonds may be left out.", "The remaining notes are on the crystal's structure and ground state.", "r²SCAN puts Cu's and Ag's filled d levels too high, so such a compound's gap is typically 0.6 to 1.1 eV too narrow, and can close."], "caution": "Some of these results are doubtful; see the notes after them.", "values": {"host_band_gap_eV": 2.86, "stable_charges": [1, 0, -2], "transition_levels": [{"charges": "+1/0", "above_valence_band_eV": 0.7, "below_conduction_band_eV": 2.16}, {"charges": "0/-2", "above_valence_band_eV": 2.43, "below_conduction_band_eV": 0.43}]}, "structure": {"cell": {"a": 7.634, "b": 6.267, "c": 6.176}, "sites": [["Ag", "2a", 0, 0.1481, 0], ["Cu", "4b", 0.2486, 0.3189, 0.501], ["P", "2a", 0, 0.813, 0.5087], ["S", "2a", 0, 0.1344, 0.5936], ["S", "2a", 0, 0.7789, 0.1741], ["S", "4b", 0.2204, 0.6624, 0.6334]], "relaxed_in": "r²SCAN", "starting_structure": "a calculated one from the Materials Project"}, "ground_state": {"method": "r²SCAN", "program": "our DFT code", "energy_above_hull_meV_per_atom": 0, "magnetic_order": "none"}, "notes_on_the_results": {"notes": ["VASP then ran DD-RSH-CAM on five of the defect's structures and on the perfect cell, with the atoms held. Those are the states that were stable in r²SCAN or might become so, and the hybrid hasn't tested any other charge. The valence-band top is the perfect cell's highest level, moved by r²SCAN's step from its k-point to the true top, and the gap of 2.9 eV is DD-RSH-CAM's by our DFT code. DD-RSH-CAM's share of exact exchange falls from 100% at short range to 13% at long range, which is the inverse of the crystal's electronic permittivity, and is half way between at 0.4 Å. In our tests DD-RSH-CAM gives Cu₂O its measured gap, but makes those of CuCl, CuBr and CuI 0.5 to 0.8 eV too wide.", "As the Fermi level rises through the gap, the defect's charge goes from +1 to 0, then −2. (+1/0) lies 0.70 eV above the valence-band top and 2.16 eV below the conduction-band bottom. (0/−2) lies 2.43 eV above the valence-band top and 0.43 eV below the conduction-band bottom. It takes more than one electron at once (negative U), and there the charge −1 lies 0.19 eV higher.", "Counting from the valence-band top, the study from r²SCAN's energies, in HSE06's gap of 2.4 eV, has (+1/0) at 0.65 eV; (0/−2) at 1.93 eV. That puts (+1/0) 1.77 eV and (0/−2) 0.50 eV below HSE06's conduction-band bottom.", "At a charge of −2, it has 1 P at 2.18 Å, 2 Cu at 2.29 to 2.39 Å and 1 Ag at 2.38 Å, and one Ag atom has moved 1.4 Å off its site. At a charge of 0, it has 1 S at 1.98 Å and 1 Cu at 2.32 Å, and one S atom has moved 1.0 Å away from it. At a charge of +1, with one unpaired electron and 70% of the atoms' spin on one Cu, it has 1 S at 1.96 Å and 1 Cu at 2.32 Å, and one S atom has moved 0.8 Å away from it.", "At a charge of +1, DD-RSH-CAM leaves a force of 0.8 eV/Å, net of any in the perfect cell, on an atom, so that state might gain up to some tenths of an eV by relaxing."]}, "run_times": {"this_property": ["Our DFT code, r²SCAN DFPT permittivity and Born charges with their ground state (16 atoms, 54 k-points, 54-point k-mesh for the density and further k-points of its own for the field's response): 50 s on 16 vCPUs (AMD EPYC).", "Our DFT code, RPA@r²SCAN dielectric matrix at one q-point with its ground state (16 atoms, 2 k-points, 1,233 empty bands, 150 eV screening cutoff): 27 s on 16 vCPUs (AMD EPYC).", "Our DFT code, DD-RSH-CAM single point (16 atoms, 36 k-points): 69 s on 16 vCPUs (AMD EPYC).", "Our DFT code, DD-RSH-CAM's screened stand-in single point with band energies (16 atoms, 36 k-points, bands at 4 k-points): 2.5 min on 16 vCPUs (AMD EPYC).", "Our DFT code, r²SCAN single point (16 atoms, 36 k-points): 14 s on 4 vCPUs (AMD EPYC).", "Our DFT code, HSE06 single point with band energies (16 atoms, 36 k-points, bands at 4 k-points): 96 s on 16 vCPUs (AMD EPYC).", "Our DFT code, r²SCAN single point with band energies (16 atoms, 64 k-points, bands at 4 k-points): 18 s on 4 vCPUs (AMD EPYC).", "Our DFT code, r²SCAN DFPT Γ-point phonons, permittivity and Born charges with their ground state (16 atoms, 54 k-points, 54-point k-mesh for the density and further k-points of its own for the field's response): 81 s on 16 vCPUs (AMD EPYC).", "pydefect, finite-size charge corrections, 26 runs: 2 to 3 s each on 4 vCPUs, summing to 54 s.", "Its runs, timed or not, include those on the perfect crystal, and the semilocal search for the defect's structures."]}}